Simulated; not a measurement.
{"formula": "FeGaGe", "space_group": "Fddd", "property": "magnetocrystalline anisotropy and orbital moments", "method": {"name": "r²SCAN with spin–orbit coupling, in the projected form, by second variation, summed by tetrahedra, without the spins' canting", "program": "dft", "known_error": "On 20 ferromagnetic metals in our tests, given their measured structures and orders, it had the measured easy direction for 16 and the anisotropy constant within a factor of two for 10, but another order can reverse its sign. r²SCAN has no unique form for spins that can tilt. On 60 random magnets with small cells, in the DFT code but with smearing, older PAW data and coarser k-meshes, the spin–orbit part in its multicollinear form, which we trust less, differed from the projected form's by a median of 21%, and had the other sign for 6."}, "notes": ["The anisotropy is for 0 K, and includes the dipolar energy. We haven't tested the orbital moments against measurements.", "The remaining notes are on the crystal's structure and ground state.", "r²SCAN puts the magnetic metals Cr, Fe and Co too low in energy beside many of their compounds, so one that has been made can seem unstable, most of all where that element is among its competing phases.", "r²SCAN can give a metal moments that are too large, or that the real one lacks, and can choose the wrong order."], "structure": {"origin_choice": 2, "cell": {"a": 4.835, "b": 8.602, "c": 16.556}, "sites": [["Fe", "16g", 0.125, 0.125, 0.2522], ["Ga", "16f", 0.125, 0.287, 0.125], ["Ge", "16g", 0.125, 0.125, 0.5443]], "relaxed_in": "r²SCAN", "starting_structure": "a calculated one from the Alexandria database"}, "values": {"anisotropy_constant_MJ_per_m3": 0.21, "anisotropy_energy_meV_per_magnetic_atom": 0.057, "easy_axis": "c", "hard_axis": "a", "direction_is_clear_of_the_k_point_error": true, "orbital_moments_μB": {"spins along c": {"Fe": 0.049, "Ge": -0.003}, "spins along b": {"Fe": 0.044, "Ge": 0.0}}}, "ground_state": {"method": "r²SCAN", "program": "dft", "energy_above_hull_meV_per_atom": 94, "magnetic_order": "antiferromagnetic"}, "notes_on_the_results": {"notes": ["In the calculated order, spins are parallel out to 2.47 Å, and opposed in 1/3 of the Fe–Fe pairs at 4.22 Å and in all at 4.73 Å. The real crystal's pattern can be another.", "Spin–orbit coupling is added to the collinear state by second variation. In r²SCAN the spin moments within atomic spheres are Fe ±1.94, Ge ±0.05 μB.", "The easiest direction is c. Spins along b cost 0.057 meV per magnetic atom more, and along a, the hardest, 0.142. The barrier between the first two is K = 0.212 MJ/m³, to within about 0.011 from the k-points and how they are summed.", "In meV per magnetic atom, the energy along b less that along c is made of +0.107 from spin–orbit coupling in second variation with smearing, −0.002 from removing the smearing and −0.048 from the dipolar fields between the atoms (without a sample's shape). Half the change in each element's spin–orbit energy is Fe +0.103, Ga +0.016, Ge −0.013. That splits what two elements cause together equally between them, and would add up to the first part if second order were exact.", "Orbital moments are means over a site's atoms, projected on orthogonalised (Löwdin) atomic orbitals, in second variation, and positive where parallel to the atom's spin.", "The dipolar part is summed over the spin density of the run without spin–orbit coupling. It leaves out each atom's field on itself, taking an atom to be all the points that lie nearest to it.", "In its projected form, r²SCAN sees the spin density only along the direction that is being tested, so a tilt of the spins away from that direction has no exchange field. Symmetry lets the spins cant when they lie along some of these directions. The projected form leaves out the energy of that canting, which can exceed the whole anisotropy, and reverse its sign.", "The finest k-mesh has 2,592 points. The directions' energies are summed on it by tetrahedra, which have no smearing but converge more slowly with the k-mesh. The density, the spin and orbital moments and the elements' shares have a Gaussian smearing of 0.1 eV. The PAW data and the cutoff, of 561 eV, are the defaults of the DFT code."]}, "run_times": {"this_property": ["r²SCAN single point (12 atoms, 324 k-points, spin-polarised): 46 s on 8 vCPUs (Intel Xeon).", "NumPy and SciPy, dipolar sum over the spin density: 6 s on 8 vCPUs (Intel Xeon).", "r²SCAN single point with force-theorem magnetic anisotropy, continued from the converged state (12 atoms, 324 k-points, 2,592-point k-mesh for the non-self-consistent bands, spin-polarised): 7.4 min on 8 vCPUs (Intel Xeon).", "Together these used 66 vCPU-minutes."]}}